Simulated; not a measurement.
{"formula": "Sr8CrRh3O16", "space_group": "I-42m", "property": "relaxed structure and formation energy", "method": {"name": "r²SCAN", "program": "dft", "known_error": "On oxides and halides in our tests, it missed measured formation enthalpies by 0.07 eV per atom and volumes by 1% on average. Its competing phases and elements may have used one too. Put on one zero, their energies agreed within 0.13 meV per atom in nine of ten, but about one magnetic run in fifty ended in another state."}, "notes": ["A learned potential took the relaxation's first steps, and DFT finished it. No distortion of lower symmetry was looked for, except any that an order of spins or orbitals brings, so the crystal may be unstable against one.", "The hull is built from a list of measured and predicted phases of these elements, in the same method. Most of those were relaxed by a learned potential and then loosely by DFT, which in a few left the potential's cell as it was.", "In our tests the cohesive energies of 22 transition metals missed by 0.4 eV per atom on average, and a compound carries its elements' errors in proportion.", "The states at the Fermi level are averaged over about 0.1 eV.", "A label such as Sr1 counts that element's sites, in the structure's order.", "Our list of phases has no other structure of this formula, so none was compared.", "Without a U, r²SCAN can turn an insulating oxide or halide with moments into a metal.", "The calculation leaves out spin–orbit coupling, which is strong on Rh, and can change or remove the moments, and with them the order and any gap.", "r²SCAN can give a metal moments that are too large, or that the real one lacks, and can choose the wrong order."], "caution": "Some of these results are doubtful; see the notes after them.", "structure": {"cell": {"a": 5.422, "c": 25.613}, "sites": [["Sr", "4e", 0, 0, 0.1743], ["Sr", "4e", 0, 0, 0.3247], ["Sr", "8h", 0, 0.5, 0.0721], ["Cr", "2a", 0, 0, 0], ["Rh", "2b", 0, 0, 0.5], ["Rh", "4d", 0, 0.5, 0.25], ["O", "4e", 0, 0, 0.0776], ["O", "4e", 0, 0, 0.42], ["O", "8h", 0, 0.5, 0.1693], ["O", "8i", 0.2003, 0.2003, 0.2497], ["O", "8i", 0.2455, 0.2455, 0]], "relaxed_in": "r²SCAN", "before_relaxation": {"source": "a guess, made by putting other elements into another crystal's structure, and relaxing or resizing it with learned potentials", "space_group": "I-42m", "cell": {"a": 5.417, "c": 25.767}, "sites": [["Sr", "4e", 0, 0, 0.174], ["Sr", "4e", 0, 0, 0.325], ["Sr", "8h", 0, 0.5, 0.0721], ["Cr", "2a", 0, 0, 0], ["Rh", "2b", 0, 0, 0.5], ["Rh", "4d", 0, 0.5, 0.25], ["O", "4e", 0, 0, 0.0778], ["O", "4e", 0, 0, 0.42], ["O", "8h", 0, 0.5, 0.1694], ["O", "8i", 0.2003, 0.2003, 0.2497], ["O", "8i", 0.2434, 0.2434, 0]]}}, "values": {"formation_energy_eV_per_atom": -2.367, "energy_above_hull_meV_per_atom": 5, "cohesive_energy_eV_per_atom": 5.21, "band_gap_eV": 0.0, "states_at_fermi_level_per_eV_per_atom": 0.37, "unenhanced_sommerfeld_coefficient_mJ_per_K2_per_mol_of_atoms": 0.87, "density_g_per_cm3": 5.81, "volume_Å3_per_atom": 13.45, "magnetic_order": "ferrimagnetic", "kind_of_order_is_decided_in_this_method": false, "net_moment_μB_per_formula_unit": 1.0, "dimensions_of_bonding": 3, "is_polar": false, "nearest_neighbours_Å": {"Cr–O": 1.88, "Rh–O": 1.95, "Sr–O": 2.44}, "neighbours": {"Sr1 and Sr2": "7 O at 2.44 to 2.72 Å [2 more O at 2.99 to 3.01 Å]", "Sr3": "9 O at 2.49 to 2.72 Å", "Cr": "6 O (4 at 1.88 and 2 at 1.99 Å) [CrO₆ octahedron]", "Rh1 and Rh2": "6 O at 1.95 to 2.07 Å [RhO₆ octahedron]", "O1": "1 Cr at 1.99 Å and 5 Sr (1 at 2.48 and 4 at 2.71 Å)", "O2 and O3": "1 Rh at 2.05 to 2.07 Å and 5 Sr at 2.44 to 2.72 Å", "O4": "2 Rh at 1.95 Å (158° apart) and 2 Sr at 2.46 and 2.47 Å", "O5": "1 Cr at 1.88 Å, 1 Rh at 1.95 Å (Cr–O–Rh 180°) and 4 Sr at 2.66 Å"}, "shortest_distances_of_other_pairs_Å": {"Sr–Cr": 3.28, "Sr–Rh": 3.28, "Sr–Sr": 3.69, "Cr–Rh": 3.83, "Rh–Rh": 3.83}, "lowest_mixture_of_other_formulas": [{"formula": "Sr4RhO6", "space_group": "R-3c", "share_of_atoms": 0.417, "formation_energy_eV_per_atom": -2.512, "structure_is_from": "the Materials Project"}, {"formula": "Sr6Rh5O15", "space_group": "R32", "share_of_atoms": 0.348, "formation_energy_eV_per_atom": -1.992, "structure_is_from": "the Materials Project"}, {"formula": "Sr3Cr2O8", "space_group": "P2/c", "share_of_atoms": 0.232, "formation_energy_eV_per_atom": -2.711, "structure_is_from": "the Materials Project"}, {"formula": "Rh", "share_of_atoms": 0.002}], "energy_above_that_mixture_meV_per_atom": 5}, "notes_on_the_results": {"notes": ["Through its 7 O, Sr1 shares edges with 9 Sr and 4 Rh, and corners with 4 Sr and 1 Cr. Through its 7 O, Sr2 shares edges with 9 Sr and 4 Rh, and corners with 4 Sr and 1 Rh. Through its 9 O, Sr3 shares faces with 5 Sr, 2 Cr and 2 Rh, edges with 4 Sr, and corners with 8 Sr and 1 Rh. Through its 6 O, Cr shares faces with 8 Sr, and corners with 2 Sr and 4 Rh. Through its 6 O, Rh1 shares faces with 8 Sr, and corners with 2 Sr and 4 Cr. Through its 6 O, Rh2 shares edges with 8 Sr, and corners with 2 Sr and 4 Rh (Rh–O–Rh 158°).", "The formation energy is relative to fcc Sr (ferromagnetic in r²SCAN, unlike the real metal; the moments lower that metal by about 8 meV per Sr atom), antiferromagnetic bcc Cr, fcc Rh and O₂ molecules.", "The relaxed crystal is itself among the listed phases, one built by analogy with a form of Sr₈Rh₃RuO₁₆.", "The magnetic order is undecided, since the lowest states are too close to rank with confidence."]}, "run_times": {"relaxation_and_ground_state": ["The learned potential PET-OMat, first guess at the structure, which DFT may not use (28 atoms): 11 s on 4 vCPUs (Intel Xeon).", "r²SCAN single point (28 atoms, 25 k-points, spin-polarised): 90 s on 4 vCPUs (AMD EPYC).", "r²SCAN single point, 7 runs (spin-polarised, light settings): from 31 s (28 atoms, 64 k-points) to 1.7 min (56 atoms, 32 k-points) on 16 vCPUs (AMD EPYC), summing to 6.5 min.", "r²SCAN relaxation, 2 runs (28 atoms, 100 k-points): 35 s (5 steps) and 54 s (spin-polarised, 6 steps) on 16 vCPUs (AMD EPYC).", "r²SCAN single point, 3 runs (28 atoms, light settings): from 24 s (64 k-points) to 56 s (49 k-points, spin-polarised) on 4 vCPUs (AMD EPYC), summing to 2.0 min.", "r²SCAN single point, 22 runs: from 16 s (28 atoms, 64 k-points, spin-polarised, light settings) to 3.0 min (56 atoms, 128 k-points, spin-polarised) on 16 vCPUs (AMD EPYC), summing to 15 min.", "r²SCAN single point with band energies, 2 runs (28 atoms, 256 k-points, spin-polarised): 53 s (bands at 3 k-points) and 2.2 min (bands at 65 k-points) on 16 vCPUs (AMD EPYC).", "Together these used 7.3 vCPU-hours."]}}